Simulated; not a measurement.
{"formula": "Rb2Cd2Te2Se", "space_group": "C2/m", "property": "orbital make-up of the electronic states", "method": {"name": "r²SCAN+rVV10, with Löwdin's projections of the states", "program": "our DFT code", "known_error": "In our tests on 61 crystals, our DFT code and VASP agreed within 0.05 eV on a centre and 1 point on a share nine times in ten, but another choice of orbitals often changes a share by 10 to 60% of itself, and typically moves a centre by 0.1 eV, or by 0.3 for an early metal's d and 0.7 for a metal's p."}, "notes": ["Our DFT code projects the states on free atoms' orbitals, made orthogonal by Löwdin's method, and our own script averages over energy, so counts and shares are approximate.", "A shell's centre is the mean energy of the middle 80% of its filled states, over all its element's atoms, and its marks are the means around their 10% and 90% points. Its count includes its share of the bonds, so a formally empty shell has one too.", "In our tests against measurement (in arXiv:1505.05245 and arXiv:2007.11150), r²SCAN put the d states of Zn and Cd 1.6 to 3.2 eV too high.", "Energies are from the valence-band top, and states are counted down to −17 eV. A shell may have gaps between its marks, so its centre is a mean and needn't be a level. Weight in a distant band can pull a mark far out, and the centre too.", "The shares of the highest filled and the lowest empty state are means over any states that are degenerate with them. Those within 0.3 eV can differ, since a flatter band nearby can outweigh that state.", "These states are calculated without spin–orbit coupling, which would split Rb 4p, Se 4p and Te 5p.", "The remaining notes are on the crystal's structure and ground state.", "The gap in r²SCAN+rVV10 is typically 20 to 30% too narrow, by our tests.", "With spin–orbit coupling a gap in r²SCAN+rVV10 is usually too narrow, so it needn't be nearer the real one than the gap without."], "caution": "Some of these results are doubtful; see the notes after them.", "values": {"filled_shells": {"Rb 4p": {"electrons_per_atom": 6.0, "centre_eV": -10.75, "lower_mark_eV": -11.0, "upper_mark_eV": -10.5}, "Cd 4d": {"electrons_per_atom": 10.0, "centre_eV": -8.22, "lower_mark_eV": -8.5, "upper_mark_eV": -7.9}, "Te 5s": {"electrons_per_atom": 1.9, "centre_eV": -10.36, "lower_mark_eV": -11.0, "upper_mark_eV": -7.4}, "Te 5p": {"electrons_per_atom": 5.1, "centre_eV": -1.61, "lower_mark_eV": -3.7, "upper_mark_eV": -0.5}, "Se 4p": {"electrons_per_atom": 5.3, "centre_eV": -1.08, "lower_mark_eV": -3.6, "upper_mark_eV": -0.3}}, "shares_within_0.3_eV_of_the_valence_band_top_percent": {"Se 4p": 62, "Te 5p": 34, "Cd 4d": 2, "the rest": 2}, "shares_within_0.3_eV_of_the_conduction_band_bottom_percent": {"Te 5p": 19, "Te 5s": 7, "Se 4p": 1, "the rest": 73}, "shares_of_the_highest_filled_state_percent": {"Se 4p": 55, "Te 5p": 41, "Cd 4d": 2, "the rest": 1}, "shares_of_the_lowest_empty_state_percent": {"Te 5s": 18, "Te 5p": 13, "the rest": 69}}, "structure": {"cell": {"a": 14.83, "b": 4.605, "c": 8.654, "beta": 122.02}, "sites": [["Rb", "4i", 0.4423, 0, 0.6802], ["Cd", "4i", 0.1941, 0, 0.0775], ["Te", "4i", 0.1834, 0, 0.7276], ["Se", "2a", 0, 0, 0]], "relaxed_in": "r²SCAN+rVV10", "starting_structure": "a calculated one from the Alexandria database"}, "ground_state": {"method": "r²SCAN+rVV10", "program": "our DFT code", "energy_above_hull_meV_per_atom": 20, "magnetic_order": "none"}, "notes_on_the_results": {"notes": ["The highest energy at which Rb 4p holds most of the states is −10.52 eV, with no empty range between that and the next filled states.", "The rest of the states lies in shells that aren't named, such as most elements' outer s, or in no orbital, as between the atoms. At the conduction-band bottom it is so large that the named shells are a poor description. Most metals' empty p shells aren't projected on, so their neighbours' counts and shares take in part of that weight."]}, "run_times": {"this_property": ["Our DFT code, r²SCAN+rVV10 single point with density of states (7 atoms, 6×6×6 k-mesh, 14×14×14 k-mesh for the density of states): 1.9 min on 16 vCPUs (Intel Xeon)."]}}